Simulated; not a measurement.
{"formula": "NaBa3Nd3Si6O20", "space_group": "Ama2", "property": "elastic stiffness", "method": {"name": "r²SCAN, from the stresses under strains of about 1% with the atoms relaxed, at 0 K", "program": "our DFT code", "known_error": "In our tests of r²SCAN on semiconductors and insulators without moments, the bulk modulus was typically 6% from the measured one (167 crystals), and the shear modulus 4%, mostly too high (57)."}, "notes": ["The constants are the independent ones, in Voigt's notation, with x along a and y in the plane of a and b.", "The first three moduli are a polycrystal's, as Hill's means of Reuss's and Voigt's bounds, and they give the sound speeds and the Debye temperature. The hydrostatic bulk modulus is a single crystal's, in the limit of zero pressure. The minimum conductivity is Cahill's estimate of what vibrations alone would carry in the same solid fully disordered, at high temperature, and isn't the crystal's.", "An elastically stable crystal can still have unstable vibrations.", "With 4f held in the core, any softening from those electrons' order or their response to a strain is left out. In our tests on 19 such crystals of trivalent lanthanides, eight of them elements, the bulk modulus was typically 4% from the measured one.", "The remaining notes are on the crystal's structure and ground state.", "Nd is calculated as trivalent, with its 4f electrons held in the core, so their moment and levels are left out. Its PAW file is pslibrary's, regenerated with an added f projector that was set by agreement with VASP.", "The gap in r²SCAN is usually too narrow, but the 4f levels that are left out, above all Pr's and Tb's, can really lie inside a wide gap, and make the real one narrower still."], "structure": {"cell": {"a": 14.87, "b": 24.252, "c": 5.594}, "sites": [["Na", "4b", 0.25, 0.1119, -0.0028], ["Ba", "4b", 0.25, 0.4162, 0.0746], ["Ba", "8c", 0.1135, 0.2564, 0.0749], ["Nd", "4a", 0, 0, 0.6525], ["Nd", "8c", 0.0317, 0.3887, 0.6454], ["Si", "4b", 0.25, 0.1885, 0.5482], ["Si", "4b", 0.25, 0.3176, 0.6085], ["Si", "8c", 0.0577, 0.1527, 0.6077], ["Si", "8c", 0.1417, 0.4991, 0.5851], ["O", "4b", 0.25, 0.0156, 0.0885], ["O", "4b", 0.25, 0.1895, 0.2647], ["O", "4b", 0.25, 0.2497, 0.6779], ["O", "4b", 0.25, 0.3224, 0.322], ["O", "8c", 0.0044, 0.1751, 0.8404], ["O", "8c", 0.0305, 0.091, 0.5269], ["O", "8c", 0.0334, 0.1904, 0.3771], ["O", "8c", 0.0851, 0.0523, -0.0013], ["O", "8c", 0.1112, 0.4733, 0.8398], ["O", "8c", 0.1214, 0.4511, 0.386], ["O", "8c", 0.163, 0.3421, 0.7488], ["O", "8c", 0.1657, 0.1564, 0.6758]], "relaxed_in": "r²SCAN", "starting_structure": "a calculated one from the Materials Project"}, "values": {"bulk_modulus_GPa": 92.4, "shear_modulus_GPa": 44.1, "young_modulus_GPa": 114, "poisson_ratio": 0.29, "elastically_stable": true, "elastic_constants_GPa": {"C11": 175, "C12": 70.9, "C13": 54.6, "C22": 147, "C23": 59.5, "C33": 144, "C44": 43.2, "C55": 42.7, "C66": 42.1}, "density_g_per_cm3": 4.47, "hydrostatic_bulk_modulus_GPa": 91.9, "bulk_modulus_bounds_GPa": [91.9, 92.9], "shear_modulus_bounds_GPa": [43.9, 44.3], "universal_anisotropy_index": 0.06, "bulk_over_shear_modulus": 2.1, "young_moduli_along_x_y_z_GPa": [135, 107, 115], "linear_compressibilities_along_x_y_z_per_TPa": [2.87, 3.67, 4.34], "longitudinal_sound_speed_km_per_s": 5.82, "transverse_sound_speed_km_per_s": 3.14, "mean_sound_speed_km_per_s": 3.51, "debye_temperature_K": 421, "minimum_lattice_thermal_conductivity_W_per_m_K": 1.1}, "ground_state": {"method": "r²SCAN", "program": "our DFT code", "energy_above_hull_meV_per_atom": 1, "magnetic_order_without_4f_moments": "none"}, "run_times": {"this_property": ["Our DFT code, r²SCAN relaxation in a fixed cell for the elastic constants, 7 runs (66 atoms, 20 k-points): from 54 s (1 step) to 3.4 min (7 steps) on 16 vCPUs (Intel Xeon), summing to 19 min."]}}